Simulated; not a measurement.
{"formula": "HfNb3Ru4", "space_group": "Pmmm", "property": "orbital make-up of the electronic states", "method": {"name": "r²SCAN, with Löwdin's projections of the states", "program": "our DFT code", "known_error": "In our tests on 61 crystals, our DFT code and VASP agreed within 0.05 eV on a centre and 1 point on a share nine times in ten, but another choice of orbitals often changes a share by 10 to 60% of itself, and typically moves a centre by 0.1 eV, or by 0.3 for an early metal's d and 0.7 for a metal's p."}, "notes": ["Our DFT code projects the states on free atoms' orbitals, made orthogonal by Löwdin's method, and our own script averages over energy, so counts and shares are approximate.", "A shell's centre is the mean energy of the middle 80% of its filled states, over all its element's atoms, and its marks are the means around their 10% and 90% points. Its count includes its share of the bonds, so a formally empty shell has one too.", "Energies are from the Fermi level, and states are counted down to −12 eV, or −17 for Hf 5d and Nb 4d. A shell may have gaps between its marks, so its centre is a mean and needn't be a level. Weight in a distant band can pull a mark far out, and the centre too.", "Densities of states are of both spins, and are converged to about 5%, except beside narrow peaks and in dips. Those at the Fermi level are averaged over about 0.1 eV, so beside a steep edge they take in its tail.", "The rest of the states lies in shells that aren't named, such as most elements' outer s, or in no orbital, as between the atoms. Most metals' empty p shells aren't projected on, so their neighbours' counts and shares take in part of that weight.", "These states are calculated without spin–orbit coupling, which would split Hf 5d.", "The remaining notes are on the crystal's structure and ground state.", "The magnetic orders were compared without spin–orbit coupling, which is strong on Ru, and can change which is lowest.", "r²SCAN can give a metal moments that are too large, or that the real one lacks, and can choose the wrong order."], "values": {"filled_shells": {"Hf 5d": {"electrons_per_atom": 2.9, "centre_eV": -3.49, "lower_mark_eV": -5.2, "upper_mark_eV": -1.5}, "Nb 4d": {"electrons_per_atom": 4.0, "centre_eV": -3.36, "lower_mark_eV": -5.2, "upper_mark_eV": -0.7}, "Ru 4d": {"electrons_per_atom": 7.3, "centre_eV": -3.38, "lower_mark_eV": -5.0, "upper_mark_eV": -1.6}}, "states_at_the_fermi_level_per_eV_per_atom": 0.98, "mean_states_per_eV_per_atom_in_ranges_from_the_fermi_level": {"−1.5 to 0 eV": 0.41, "−0.3 to 0 eV": 0.76, "0 to 0.3 eV": 1.12, "0 to 1.5 eV": 1.41}, "shares_at_the_fermi_level_percent": {"Nb 4d": 50, "Ru 4d": 40, "Hf 5d": 3, "the rest": 7}, "states_at_the_fermi_level_per_eV_per_atom_of_its_element": {"Hf 5d": 0.26, "Nb 4d": 1.31, "Ru 4d": 0.79}}, "structure": {"cell": {"a": 3.158, "b": 4.505, "c": 9.032}, "sites": [["Hf", "1a", 0, 0, 0], ["Nb", "1c", 0, 0, 0.5], ["Nb", "2r", 0, 0.5, 0.2572], ["Ru", "1f", 0.5, 0.5, 0], ["Ru", "1h", 0.5, 0.5, 0.5], ["Ru", "2s", 0.5, 0, 0.2479]], "relaxed_in": "r²SCAN", "starting_structure": "a calculated one from the Alexandria database"}, "ground_state": {"method": "r²SCAN", "program": "our DFT code", "energy_above_hull_meV_per_atom": 80, "magnetic_order": "ferromagnetic"}, "notes_on_the_results": {"notes": ["Within 1.5 eV of the Fermi level the density of states, per eV and atom and averaged over about 0.1 eV, is highest (1.70) at +0.60 eV. Within 1.5 eV of the Fermi level it is lowest (0.29) at −0.65 eV."]}, "run_times": {"this_property": ["Our DFT code, r²SCAN single point with density of states (8 atoms, 352 k-points, 2,520-point k-mesh for the density of states, spin-polarised): 64 s on 16 vCPUs (AMD EPYC)."]}}